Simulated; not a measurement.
{"formula": "FeNi2ZnC", "space_group": "P4/mmm", "property": "plasma frequency and Fermi velocity", "method": {"name": "r²SCAN", "program": "The DFT code and BoltzTraP2 26.3.1", "known_error": "In our tests on 28 metals, its plasma frequencies missed the measured ones by 13% in the median and were mostly too high, most of all in the magnets Fe and FeSn, at 1.7 and 2.6 times the measured."}, "notes": ["BoltzTraP2 interpolated the bands from 195 irreducible k-points. The sums over the Fermi surface are at 300 K, without spin–orbit coupling. The plasma frequency is Drude's, unscreened. All electrons are taken to have one mean free path λ, which isn't calculated. Correlations that make electrons heavier are left out.", "These are the figures of the magnetic order that is given, and can change much with that order.", "The remaining notes are on the crystal's structure and ground state.", "r²SCAN puts the magnetic metals Cr, Fe and Co too low in energy beside many of their compounds, so one that has been made can seem unstable, most of all where that element is among its competing phases.", "r²SCAN can give a metal moments that are too large, or that the real one lacks, and can choose the wrong order."], "structure": {"cell": {"a": 3.752, "c": 3.781}, "sites": [["Fe", "1a", 0, 0, 0], ["Ni", "2e", 0, 0.5, 0.5], ["Zn", "1c", 0.5, 0.5, 0], ["C", "1b", 0, 0, 0.5]], "relaxed_in": "r²SCAN", "starting_structure": "a calculated one from the Alexandria database"}, "values": {"plasma_frequency_eV": 2.67, "rms_fermi_velocity_1e5_m_per_s": 2.97, "resistivity_times_mean_free_path_1e-16_ohm_m2": 21.3, "lowest_plasma_frequency_eV": 2.28, "highest_plasma_frequency_eV": 3.33, "resistivity_times_mean_free_path_along_best_axis_1e-16_ohm_m2": 13.7, "resistivity_times_mean_free_path_along_worst_axis_1e-16_ohm_m2": 29.5}, "ground_state": {"method": "r²SCAN", "program": "dft", "energy_above_hull_meV_per_atom": 147, "magnetic_order": "antiferromagnetic"}, "notes_on_the_results": {"notes": ["The plasma frequency is 2.28 eV in the ab plane and 3.33 along c, with a root mean square of 2.67. On their own k-mesh, these sums have 0.33 states per eV and atom at the Fermi level.", "The resistivity times λ is 29.5 × 10⁻¹⁶ Ω m² in the ab plane and 13.7 along c, with a harmonic mean of 21.3."]}, "run_times": {"this_property": ["r²SCAN single point with band energies, 3 runs (10 atoms, 800 k-points, spin-polarised): from 7 s (bands at 80 k-points) to 23 s (bands at 195 k-points) on 16 vCPUs, summing to 48 s.", "BoltzTraP2, band interpolation and Boltzmann transport, 2 runs (10 atoms, 10 bands): 5 s (80 irreducible k-points) and 5 s (195 irreducible k-points) on 4 vCPUs (AMD EPYC).", "Together these used 13 vCPU-minutes."]}}